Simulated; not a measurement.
{"formula": "MoMnB3", "space_group": "Cmcm", "property": "magnetic ground state among collinear orders", "method": {"name": "r²SCAN", "program": "dft", "known_error": "On metals of V to Ni other than oxides and halides in our tests, it told rightly whether a magnet has a net moment or is an antiferromagnet in 82 of 96, made strong magnets' net moments 14% too large on average, and gave moments to 13 of 22 that have no magnetic order. Its competing phases and elements may have used any of our builds. Put on one zero, their energies agreed within 0.13 meV per atom in nine of ten, but about one magnetic run in fifty ended in another state."}, "notes": ["The moments are spins alone, and a site's is that within a sphere whose radius is about 0.4 of its atom's shortest bond.", "A label such as B3 counts that element's sites, in the structure's order.", "Moments that are too large can reverse the polarisation's sign, as they do in iron.", "In our tests r²SCAN made most magnetic metals' net moments too large, a few by over half. A weak moment can be several times too large, and even a large one may not be real."], "caution": "Some of these results are doubtful; see the notes after them.", "structure": {"cell": {"a": 3.117, "b": 18.247, "c": 3.021}, "sites": [["Mo", "4c", 0, 0.0733, 0.25], ["Mn", "4c", 0, 0.7953, 0.25], ["B", "4c", 0, 0.3753, 0.25], ["B", "4c", 0, 0.4752, 0.25], ["B", "4c", 0, 0.6775, 0.25]], "relaxed_in": "r²SCAN", "starting_structure": "a calculated one from the Alexandria database"}, "values": {"magnetic_order": "ferromagnetic", "kind_of_order_is_decided_in_this_method": true, "net_moment_μB_per_formula_unit": 2.04, "magnetisation_T": 0.55, "site_moments_μB": {"Mo": -0.09, "Mn": 2.2, "B3": -0.07}, "spin_polarisation_at_fermi_level_percent": -12, "list_of_orders": [{"order": "parallel spins", "energy_meV_per_magnetic_atom": 0}, {"order": "spins opposed in none of the Mn–Mn pairs at 2.73 Å and all at 7.63 Å", "energy_meV_per_magnetic_atom": 34}, {"order": "spins opposed in 1/4 of the Mn–Mn pairs at 2.73 Å and 3/4 at 7.63 Å", "energy_meV_per_magnetic_atom": 90}, {"order": "spins opposed in all of the Mn–Mn pairs at 2.73 Å and none at 7.63 Å", "energy_meV_per_magnetic_atom": 127}]}, "ground_state": {"method": "r²SCAN", "program": "dft", "energy_above_hull_meV_per_atom": 63}, "notes_on_the_results": {"notes": ["By their coarse meshes of k-points, the list's energies can be several meV off.", "The polarisation is averaged over about 0.1 eV, and is negative since it favours the minority spin.", "This is the lowest state found from 15 collinear starts. The list's distances and energies, per Mn, are from rougher runs with fewer k-points, on the structure relaxed from parallel spins. With the two compared states relaxed and with the full k-points, the best other state lies 33 meV per Mn higher. The list leaves out further states, from +150 up."]}}